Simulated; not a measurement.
{"formula": "Na2MnSiO4", "space_group": "Pc", "property": "magnetic ground state among collinear orders", "method": {"name": "r²SCAN+U (U = 1.7 eV on Mn)", "program": "dft", "known_error": "On oxides and halides with a U in our tests, it told rightly whether a magnet has a net moment or is an antiferromagnet in 158 of 184, missed measured ordered moments by 0.3 μB on average, and gave an order to 10 of 11 that really have none. Its competing phases and elements may have used one too. Put on one zero, their energies agreed within 0.13 meV per atom in nine of ten, but about one magnetic run in fifty ended in another state."}, "notes": ["The moments are spins alone, and a site's is that within a sphere whose radius is about 0.4 of its atom's shortest bond.", "A label such as O1 counts that element's sites, in the structure's order.", "In our tests on oxides of divalent Mn or Ni, the gap in r²SCAN with a U was mostly too narrow, by up to 1.8 eV."], "caution": "Some of these results are doubtful; see the notes after them.", "values": {"magnetic_order": "antiferromagnetic", "kind_of_order_is_decided_in_this_method": true, "net_moment_μB_per_formula_unit": 0.0, "site_moments_μB": {"Mn": [4.04, -4.04], "O1": [0.04, -0.04], "O2": [0.03, -0.03], "O3": [0.04, -0.04], "O4": [0.03, -0.03]}, "list_of_orders": [{"order": "the ground state's order (spins opposed in none of the Mn–Mn pairs at 4.83 Å, all at 4.85 Å, all at 5.64 Å and half at 5.67 Å)", "energy_meV_per_magnetic_atom": -1.4}, {"order": "spins opposed in half of the Mn–Mn pairs at 4.83 Å, half at 4.85 Å, all at 5.64 Å and half at 5.67 Å", "energy_meV_per_magnetic_atom": -1.4}, {"order": "spins opposed in all of the Mn–Mn pairs at 4.83 Å, none at 4.85 Å, all at 5.64 Å and half at 5.67 Å", "energy_meV_per_magnetic_atom": -1.4}, {"order": "spins opposed in all of the Mn–Mn pairs at 4.83 Å, none at 4.85 Å, none at 5.64 Å and half at 5.67 Å", "energy_meV_per_magnetic_atom": -1.1}, {"order": "parallel spins", "energy_meV_per_magnetic_atom": 0}]}, "structure": {"cell": {"a": 5.327, "b": 5.636, "c": 8.753, "beta": 127.24}, "sites": [["Na", "2a", 0, 0.1642, 0], ["Na", "2a", 0.2517, 0.3187, 0.7554], ["Mn", "2a", 0.7369, 0.3181, 0.2472], ["Si", "2a", 0.4858, 0.1843, 0.5016], ["O", "2a", 0.1601, 0.2036, 0.4811], ["O", "2a", 0.4206, 0.2959, 0.3075], ["O", "2a", 0.5884, 0.0953, 0.0224], ["O", "2a", 0.7641, 0.3312, 0.6946]], "relaxed_in": "r²SCAN+U (U = 1.7 eV on Mn)", "starting_structure": "a calculated one from the Open Quantum Materials Database"}, "ground_state": {"method": "r²SCAN+U", "program": "dft", "energy_above_hull_meV_per_atom": 0}, "notes_on_the_results": {"notes": ["By their coarse meshes of k-points, the list's energies can be several meV off.", "Spins are parallel out to 4.83 Å, and opposed in all of the Mn–Mn pairs at 4.85 Å and in all at 5.33 Å. The spins form (110) layers 1.2 to 2.2 Å apart, two up and two down.", "This is the lowest state found from 12 collinear starts. The list's distances and energies, per Mn, are from rougher runs with fewer k-points, on the structure relaxed from parallel spins. With the full k-points, and relaxed only where that promised a gain, this state lies 1.4 meV per Mn below parallel spins. Relaxing this order promised next to no gain, so its structure is the one to which the parallel start relaxed. The list leaves out further states, from −1.1 up."]}}